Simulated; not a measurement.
{"formula": "Zn2TaN3", "space_group": "Cmc2_1", "property": "point defect", "of": {"defect": "Ta on Zn's site"}, "method": {"name": "DD-RSH-CAM supercell at one k-point, with the atoms held where r²SCAN left them after a search in PBEsol, and corrected for its size", "program": "VASP 6.6.1, with our DFT code for the band gap and the permittivities, and pydefect 0.10.1 for the correction", "known_error": "This sort of defect wasn't checked systematically, but donors' levels deeper than 0.1 eV were 0.4 eV from measured ones on average, and anion vacancies' 0.2 eV."}, "notes": ["Charges from +3 to −1 were calculated, in a supercell of 72 atoms whose images lie 9.8 Å apart. There, at one mean-value k-point, away from Γ, VASP relaxed 17 defect structures with PBEsol, and then, with r²SCAN, the best at each charge that the defect held. A relaxation stops, often at its first step in the second functional, once it is predicted to gain under 4 meV more in the first or 8 meV in the second, and that gain is counted. One that runs out of steps may have up to 50 meV left. The size correction (after Kumagai and Oba) uses a static permittivity of 11.3 to 12.6 by axis.", "Where Ta has a partly filled d or f shell, its levels are less sure, since its structures and spins are r²SCAN's, and a hybrid too can misplace such a shell.", "Only the nearest neighbours are listed, so longer bonds may be left out.", "The remaining notes are on the crystal's structure and ground state.", "The gap in r²SCAN is typically 20 to 30% too narrow, by our tests."], "caution": "Some of these results are doubtful; see the notes after them.", "values": {"host_band_gap_eV": 4.05, "stable_charges": [3, 2, 1, 0, -1], "transition_levels": [{"charges": "+3/+2", "above_valence_band_eV": 2.36, "below_conduction_band_eV": 1.69}, {"charges": "+2/+1", "above_valence_band_eV": 2.4, "below_conduction_band_eV": 1.65}, {"charges": "+1/0", "above_valence_band_eV": 3.44, "below_conduction_band_eV": 0.61}, {"charges": "0/-1", "above_valence_band_eV": 3.78, "below_conduction_band_eV": 0.26}]}, "structure": {"cell": {"a": 9.798, "b": 5.733, "c": 5.376}, "sites": [["Zn", "8b", 0.1721, 0.1616, 0], ["Ta", "4a", 0, 0.3298, 0.4902], ["N", "4a", 0, 0.3462, 0.8588], ["N", "8b", 0.1596, 0.1699, 0.3776]], "relaxed_in": "r²SCAN", "starting_structure": "a calculated one from the Materials Project"}, "ground_state": {"method": "r²SCAN", "program": "our DFT code", "energy_above_hull_meV_per_atom": 0, "magnetic_order": "none"}, "notes_on_the_results": {"notes": ["VASP then ran DD-RSH-CAM on five of the defect's structures and on the perfect cell, with the atoms held. Those are the states that were stable in r²SCAN or might become so, and the hybrid hasn't tested any other charge. The valence-band top is the perfect cell's highest level, moved by r²SCAN's step from its k-point to the true top, and the gap of 4.0 eV is DD-RSH-CAM's by our DFT code. These values leave out spin–orbit coupling, which narrows the ground state's gap by 0.04 eV. DD-RSH-CAM's share of exact exchange falls from 100% at short range to 16% at long range, which is the inverse of the crystal's electronic permittivity, and is half way between at 0.3 Å. Where a band edge is made of d levels whose shell isn't full, DD-RSH-CAM's gap can be far too wide: by 1 to 3 eV in the monoxides from MnO to NiO (Liu et al., 2020, J. Phys.: Condens. Matter 32, 015502). In our tests it is 0.7 eV too wide in TiO₂, whose shell is empty, and in LiCoO₂, whose cobalt has no moment, it is 6.5 eV where HSE06 gives 4.2.", "As the Fermi level rises through the gap, the defect's charge goes from +3 to +2, then +1, then 0, then −1. (+3/+2) lies 2.36 eV above the valence-band top and 1.69 eV below the conduction-band bottom. (+2/+1) lies 2.40 eV above the valence-band top and 1.65 eV below the conduction-band bottom. (+1/0) lies 3.44 eV above the valence-band top and 0.61 eV below the conduction-band bottom. (0/−1) lies 3.78 eV above the valence-band top and 0.26 eV below the conduction-band bottom.", "Counting from the valence-band top, the study from r²SCAN's energies, in HSE06's gap of 3.5 eV, has (+3/+2) at 1.98 eV; (+2/+1) at 2.05 eV; (+1/0) at 3.05 eV; (0/−1) at 3.35 eV. That puts (+3/+2) 1.51 eV, (+2/+1) 1.44 eV, (+1/0) 0.44 eV and (0/−1) 0.14 eV below HSE06's conduction-band bottom.", "At a charge of +3, it has 4 N at 1.94 to 2.00 Å, where Zn had 4 N at 2.01 to 2.13 Å. At a charge of +2, with one unpaired electron and 51% of the atoms' spin on two Ta, it has 4 N at 1.95 to 2.03 Å, where Zn had 4 N at 2.01 to 2.13 Å. At a charge of +1, it has 4 N at 1.97 to 2.05 Å, where Zn had 4 N at 2.01 to 2.13 Å. At a charge of 0, with one unpaired electron and 48% of the atoms' spin on one Ta, it has 4 N at 1.98 to 2.12 Å, where Zn had 4 N at 2.01 to 2.13 Å. At a charge of −1, it has 4 N at 1.97 to 2.19 Å, where Zn had 4 N at 2.01 to 2.13 Å.", "At a charge of +1, DD-RSH-CAM leaves a force of 0.7 eV/Å, net of any in the perfect cell, on an atom, so that state might gain up to some tenths of an eV by relaxing.", "The charge +2 is stable by only 0.02 eV, which is within this method's error, so it may not be stable at all."]}, "run_times": {"this_property": ["Our DFT code, r²SCAN DFPT permittivity and Born charges with their ground state (12 atoms, 90 k-points, further k-points of its own for the field's response): 26 s on 4 vCPUs (Intel Xeon 6975P-C).", "Our DFT code, RPA@r²SCAN dielectric matrix at one q-point with its ground state (12 atoms, 4 k-points, 630 empty bands, 150 eV screening cutoff): 5 s on 16 vCPUs (AMD EPYC).", "Our DFT code, DD-RSH-CAM single point (12 atoms, 64 k-points): 23 s on 16 vCPUs (AMD EPYC).", "Our DFT code, DD-RSH-CAM's screened stand-in single point with band energies (12 atoms, 64 k-points, bands at 2 k-points): 57 s on 16 vCPUs (AMD EPYC).", "Our DFT code, r²SCAN single point (12 atoms, 72 k-points): 10 s on 4 vCPUs (AMD EPYC).", "Our DFT code, HSE06 single point with band energies (12 atoms, 64 k-points, bands at 2 k-points): 38 s on 16 vCPUs (AMD EPYC).", "Our DFT code, r²SCAN single point with band energies (12 atoms, 126 k-points, bands at 4 k-points): 13 s on 4 vCPUs (AMD EPYC).", "Our DFT code, r²SCAN DFPT Γ-point phonons, permittivity and Born charges with their ground state (12 atoms, 90 k-points, further k-points of its own for the field's response): 39 s on 16 vCPUs (Intel Xeon).", "pydefect, finite-size charge corrections, 22 runs: 2 to 3 s each on 4 vCPUs (AMD EPYC), summing to 54 s.", "Its runs, timed or not, include those on the perfect crystal, and the semilocal search for the defect's structures."]}}